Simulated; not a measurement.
{"formula": "BaZnOS", "space_group": "Cmcm", "property": "relaxed structure and ground state", "method": {"name": "vdW-DF3-opt2", "program": "VASP 6.6.1", "in_general": "The crystal is relaxed with density functional theory in VASP, a plane-wave PAW code, using vdW-DF3-opt2, a nonlocal van der Waals functional, with spin. DFT starts from a learned potential's guess (PET-MAD or PET-OMat) where that lies near the starting structure, and from the starting structure too where the guess goes far. A few collinear magnetic orders are tried wherever a moment survives, and the relaxation keeps the starting symmetry unless such an order lowers it. All this is at 0 K, for perfectly ordered crystals, without zero-point energy, spin–orbit coupling or a Hubbard U. VASP gives the energies, forces and stresses, and our own optimiser moves the atoms and the cell, with the stress corrected for the finite cutoff."}, "structure": {"cell": {"a": 3.932, "b": 12.859, "c": 6.083}, "sites": [["Ba", "4c", 0, 0.3939, 0.25], ["Zn", "4c", 0, 0.0999, 0.25], ["O", "4a", 0, 0, 0], ["S", "4c", 0, 0.6958, 0.25]], "relaxed_in": "vdW-DF3-opt2", "starting_structure": "a measured one from the Crystallography Open Database", "before_relaxation": {"space_group": "Cmcm", "cell": {"a": 3.962, "b": 12.854, "c": 6.117}, "sites": [["Ba", "4c", 0, 0.3921, 0.25], ["Zn", "4c", 0, 0.0978, 0.25], ["O", "4a", 0, 0, 0], ["S", "4c", 0, 0.6939, 0.25]]}}, "values": {"volume_Å3_per_atom": 19.22, "density_g_per_cm3": 5.42, "formation_energy_eV_per_atom": -1.964, "band_gap_eV": 2.26, "least_direct_gap_eV": 2.33, "magnetic_order": "none"}, "measured": ["Measured at 240 K: a = 3.962 Å, b = 12.854 Å and c = 6.117 Å (Broadley et al., Inorganic Chemistry, 2005; COD 4310117). The relaxed volume is 1.3% smaller. In the measured cell, the relaxed fractional coordinates put every atom within 0.03 Å of its measured place."], "notes_on_the_results": {"notes": ["Relaxed BaZnOS: space group Cmcm, 8 atoms in the primitive cell, 19.22 Å³ per atom, 5.42 g/cm³", "Neighbours: Ba has 4 O at 2.84 Å and 4 S (2 at 3.22 and 2 at 3.25 Å) [1 more S at 3.88 Å]. Zn has 2 O at 1.99 Å (100° apart) and 2 S at 2.32 Å [ZnO₂S₂ tetrahedron, angles 100 to 116°]. O has 2 Zn at 1.99 Å (180° apart) and 4 Ba at 2.84 Å. S has 2 Zn at 2.32 Å (116° apart) and 4 Ba (2 at 3.22 and 2 at 3.25 Å). The shortest Ba–Zn distance is 3.30 Å, Ba–Ba 3.93 Å and Zn–Zn 3.93 Å.", "Formation energy: −1.964 eV per atom, from bcc Ba (space group Im-3m), hcp Zn (space group P6_3/mmc), O₂ molecules and orthorhombic S₈ (space group Fddd).", "Magnetism: no moments survive from a start with parallel spins.", "Band gap (vdW-DF3-opt2): 2.26 eV, indirect, from Γ to the zone-boundary point k = (0, 1, 0). The least direct gap is 2.33 eV, at Γ. Here k is in the reciprocal axes of the conventional cell."]}, "run_times": {"this_calculation": ["VASP, vdW-DF3-opt2 single point, 2 runs (8 atoms): 40 s (36 k-points, spin-polarised, light settings) and 48 s (144 k-points) on 16 vCPUs (AMD EPYC).", "The learned potential PET-OMat, finite-difference Hessian to precondition DFT's relaxation (8 atoms): 11 s on 4 vCPUs (AMD EPYC).", "VASP, vdW-DF3-opt2 relaxation (8 atoms, 36 k-points, 3 steps): 71 s on 16 vCPUs (Intel Xeon).", "VASP, vdW-DF3-opt2 single point with band energies (8 atoms, 60 k-points, bands at 91 k-points): 82 s on 16 vCPUs (AMD EPYC).", "Together these used 65 vCPU-minutes."]}}